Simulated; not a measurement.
{"formula": "V5O9", "space_group": "P-1", "property": "a calculation that gave no result", "of": "the band gap in LAK, TASK, mTASK or HLE17, semilocal stand-ins for a hybrid", "method": {"name": "a meta-GGA made for gaps, starting from the crystal as relaxed in r²SCAN+U (U = 1 eV on V)", "program": "VASP 6.6.1", "settings": {"functional": "mTASK"}, "in_general": "Each meta-GGA is self-consistent on the ground state's structure and magnetic order, without spin–orbit coupling. Against measured gaps, our mean signed errors for s–p semiconductors and for insulators over 4.5 eV were: TASK +0.1 and −0.5 eV, mTASK +0.4 and +0.5, LAK −0.2 and −2.4, HLE17 −0.3 and −1.7, and r²SCAN −0.6 and −2.5. All were low for oxides with empty d shells, and TASK averaged −0.7 in oxides and fluorides. VASP gives the levels, and our own scripts find the band edges. Any check in GPAW calls Libxc through a wrapper of our own for LAK and HLE17, and makes some of its PAW files afresh."}, "notes": ["Its times may leave out other runs that it had begun."], "structure": {"cell": {"a": 5.5, "b": 6.962, "c": 8.405, "alpha": 70.55, "beta": 74.75, "gamma": 71.83}, "sites": [["V", "1a", 0, 0, 0], ["V", "1c", 0, 0.5, 0], ["V", "2i", 0.2659, 0.1832, 0.5754], ["V", "2i", 0.2781, 0.6776, 0.5833], ["V", "2i", 0.3599, 0.6634, 0.1962], ["V", "2i", 0.3594, 0.1449, 0.2125], ["O", "2i", 0.0281, 0.688, 0.756], ["O", "2i", 0.0636, 0.7022, 0.4194], ["O", "2i", 0.0907, 0.696, 0.0789], ["O", "2i", 0.2526, 0.9631, 0.136], ["O", "2i", 0.2873, 0.9961, 0.7942], ["O", "2i", 0.3113, 0.9643, 0.4647], ["O", "2i", 0.3718, 0.3498, 0.9772], ["O", "2i", 0.4087, 0.3488, 0.3269], ["O", "2i", 0.419, 0.3679, 0.633]], "relaxed_in": "r²SCAN+U (U = 1 eV on V)", "starting_structure": "a measured one from the Crystallography Open Database"}, "notes_on_the_results": {"notes": ["It was stopped before it finished."]}, "run_times": {"this_calculation": ["VASP, mTASK ground state and band-edge search, including its r²SCAN+U start, unfinished (28 atoms, 90 k-points, spin-polarised): 7.5 h on 16 vCPUs (AMD EPYC)."]}}